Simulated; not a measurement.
{"formula": "Cr(SO4)2", "space_group": "C2/m", "property": "Bader charges", "method": {"name": "r²SCAN+U+rVV10 (U = 1 eV on Cr), with Bader's analysis of the density", "program": "our DFT code", "known_error": "In our tests on over 100 crystals, our DFT code's and VASP's mean charges of an element differed by 0.01 e in the median, and by about 0.3 e at most, in perchlorates, where our DFT code's match a calculation with all the electrons."}, "notes": ["Sites are numbered by element in the order of the structure's list, and are given only where an element's atoms differ by 0.05 e or more.", "A Bader charge is not an oxidation state: in a salt it's usually smaller, and in an alloy it also counts how the atoms share the space.", "Our own script averages the atoms' charges, and gives any maximum of the density on a bond between two like atoms of a non-metal or metalloid to those atoms.", "Electrons between the atoms, as in an electride, count as an atom's unless the density has a maximum there.", "The remaining notes are on the crystal's structure and ground state.", "r²SCAN+U+rVV10 can choose the wrong magnetic order, or give one to a crystal that really has none."], "caution": "The crystal's structure or ground state is in some doubt; see the notes after the results.", "values": {"mean_charges_e": {"Cr": 2.06, "S": 4.02, "O": -1.26}, "charges_of_unlike_sites_e": {"O1": -1.31, "O2": -1.29, "O3": -1.23}, "mean_basin_volumes_Å3": {"Cr": 7.5, "S": 3.6, "O": 15.0}}, "structure": {"cell": {"a": 9.007, "b": 6.751, "c": 4.52, "beta": 98.8}, "sites": [["Cr", "2a", 0, 0, 0], ["S", "4i", 0.2009, 0, 0.6551], ["O", "4i", 0.1643, 0, 0.3218], ["O", "4i", 0.3586, 0, 0.7458], ["O", "8j", 0.1178, 0.171, 0.7761]], "relaxed_in": "r²SCAN+U+rVV10 (U = 1 eV on Cr)", "starting_structure": "a calculated one from the Alexandria database"}, "ground_state": {"method": "r²SCAN+U+rVV10", "program": "our DFT code", "energy_above_hull_meV_per_atom": 120, "magnetic_order": "ferromagnetic", "kind_of_order_is_decided_in_this_method": false}, "notes_on_the_results": {"notes": ["The remaining notes are on the crystal's structure and ground state.", "The crystal's relaxation moved far from the starting structure.", "The magnetic order is undecided, since the lowest states are too close to rank with confidence.", "The crystal comes out as a metal with its U, which suits insulators: a U favours moments, and an order of charges or orbitals that would open a gap can be missed."]}, "run_times": {"this_property": ["Our DFT code, r²SCAN+U+rVV10 single point with Bader charges (11 atoms, 720 k-points, spin-polarised): 31 s on 16 vCPUs (AMD EPYC)."]}}